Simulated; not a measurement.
{"formula": "KCuPdS5", "space_group": "P2_1/m", "property": "relaxed structure and formation energy", "method": {"name": "r²SCAN", "program": "dft", "known_error": "On compounds other than oxides and halides in our tests, it missed measured formation enthalpies by 0.06 eV per atom and volumes by 1.6% on average. Its competing phases and elements may have used any of our builds. Put on one zero, their energies agreed within 0.13 meV per atom in nine of ten, but about one magnetic run in fifty ended in another state."}, "notes": ["A learned potential took the relaxation's first steps, and DFT finished it. No distortion of lower symmetry was looked for, except any that an order of spins or orbitals brings, so the crystal may be unstable against one.", "The hull is built from a list of measured and predicted phases of these elements, in the same method. Most of those were relaxed by a learned potential and then loosely by DFT, which in a few left the potential's cell as it was.", "In our tests the cohesive energies of 22 transition metals missed by 0.4 eV per atom on average, and a compound carries its elements' errors in proportion.", "A label such as S1 counts that element's sites, in the structure's order.", "Our list of phases has no other structure of this formula, so none was compared.", "r²SCAN puts Cu's and Ag's filled d levels too high, so such a compound's gap is typically 0.6 to 1.1 eV too narrow, and can close."], "values": {"formation_energy_eV_per_atom": -0.536, "energy_above_hull_meV_per_atom": 0, "cohesive_energy_eV_per_atom": 3.49, "band_gap_eV": 1.26, "gap_is_direct": false, "least_direct_gap_eV": 1.35, "density_g_per_cm3": 3.59, "volume_Å3_per_atom": 21.37, "magnetic_order": "none", "dimensions_of_bonding": 3, "is_polar": false, "nearest_neighbours_Å": {"S–S": 2.04, "Cu–S": 2.24, "Pd–S": 2.36, "K–S": 3.29}, "neighbours": {"K": "9 S at 3.29 to 3.50 Å", "Cu": "4 S (2 at 2.24, 1 at 2.30 and 1 at 2.31 Å) [CuS₄ tetrahedron, angles 87 to 116°]", "Pd": "4 S (2 at 2.36 and 2 at 2.37 Å) [PdS₄ square]", "S1": "2 S at 2.10 Å, 1 Cu at 2.30 Å and 1 K at 3.50 Å", "S2": "1 S at 2.04 Å and 4 K (1 at 3.29, 1 at 3.32 and 2 at 3.43 Å)", "S3": "1 S at 2.04 Å, 1 Cu at 2.31 Å and 2 Pd at 2.37 Å", "S4": "1 S at 2.10 Å, 1 Cu at 2.24 Å, 1 Pd at 2.36 Å and 2 K at 3.37 and 3.47 Å"}, "shortest_distances_of_other_pairs_Å": {"Cu–Pd": 3.3, "Pd–Pd": 3.39, "K–Cu": 3.69, "Cu–Cu": 3.92}, "lowest_mixture_of_other_formulas": [{"formula": "PdS2", "space_group": "Pbca", "share_of_atoms": 0.375, "formation_energy_eV_per_atom": -0.344, "structure_is_from": "the Materials Project"}, {"formula": "KS3", "space_group": "P2_1/c", "share_of_atoms": 0.333, "formation_energy_eV_per_atom": -0.625, "structure_is_from": "the Materials Project"}, {"formula": "KCu3S3", "space_group": "Pm-3n", "share_of_atoms": 0.292, "formation_energy_eV_per_atom": -0.584, "structure_is_from": "Alexandria"}], "energy_above_that_mixture_meV_per_atom": -28}, "structure": {"cell": {"a": 6.048, "b": 6.785, "c": 8.518, "beta": 102.07}, "sites": [["K", "2e", 0.2261, 0.25, 0.4486], ["Cu", "2e", 0.4097, 0.25, 0.8894], ["Pd", "2a", 0, 0, 0], ["S", "2e", 0.5629, 0.25, 0.1601], ["S", "2e", 0.7709, 0.25, 0.6098], ["S", "2e", 0.7768, 0.25, 0.8504], ["S", "4f", 0.2063, 0.5158, 0.7935]], "relaxed_in": "r²SCAN", "before_relaxation": {"source": "a guess, made by putting other elements into another crystal's structure, and relaxing or resizing it with learned potentials", "space_group": "P2_1/m", "cell": {"a": 6.097, "b": 6.824, "c": 8.531, "beta": 101.93}, "sites": [["K", "2e", 0.2182, 0.25, 0.4509], ["Cu", "2e", 0.4076, 0.25, 0.8955], ["Pd", "2a", 0, 0, 0], ["S", "2e", 0.5682, 0.25, 0.1629], ["S", "2e", 0.7619, 0.25, 0.6114], ["S", "2e", 0.7733, 0.25, 0.8528], ["S", "4f", 0.2052, 0.514, 0.796]]}}, "notes_on_the_results": {"notes": ["Through its 4 S, Cu shares corners with 4 Pd. Through its 4 S, Pd shares corners with 4 Cu and 2 Pd (Pd–S–Pd 92°). That count leaves out K.", "The formation energy is relative to bcc K, fcc Cu, fcc Pd (ferromagnetic in r²SCAN, unlike the real metal; the moments lower that metal by about 10 meV per Pd atom) and orthorhombic S₈.", "The relaxed crystal is itself among the listed phases, one built by analogy with a form of KCuPdSe₅.", "No moments survive from a start with parallel spins.", "The band gap is indirect, from a point near k = (0.49, 0.4, 0.01) to a point near k = (0.5, 0.42, −0.5). The least direct gap lies at a point near k = (0.5, 0.42, 0). Here k is in the reciprocal axes of the conventional cell."]}, "run_times": {"relaxation_and_ground_state": ["The learned potential PET-MAD, first guess at the structure, which DFT may not use (16 atoms): 13 s on 4 vCPUs (AMD EPYC).", "r²SCAN single point (16 atoms, 30 k-points, spin-polarised): 27 s on 4 vCPUs (Intel Xeon).", "r²SCAN single point (16 atoms, 120 k-points): 7 s on 16 vCPUs (AMD EPYC).", "r²SCAN relaxation (16 atoms, 30 k-points, 6 steps): 6 s on 16 vCPUs (AMD EPYC).", "r²SCAN single point with band energies, 3 runs (16 atoms, 30 k-points): from 8 s (bands at 75 k-points) to 13 s (bands at 72 k-points) on 16 vCPUs, summing to 30 s.", "Together these used 14 vCPU-minutes."]}}